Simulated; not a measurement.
{"formula": "Co3Ta4Se12", "space_group": "P-1", "property": "relaxed structure and formation energy", "method": {"name": "r²SCAN+rVV10", "program": "dft", "known_error": "On layered crystals in our tests, it missed measured formation enthalpies by 0.08 eV per atom and volumes by 1.9% on average. Its competing phases and elements may have used any of our builds. Put on one zero, their energies agreed within 0.13 meV per atom in nine of ten, but about one magnetic run in fifty ended in another state."}, "notes": ["The values with spin–orbit coupling rest on a further run, with no atom moved and the spins started along c. All the others leave it out.", "The hull is built from a list of measured and predicted phases of these elements, in the same method. Most of those were relaxed by a learned potential and then loosely by DFT, which in a few left the potential's cell as it was.", "In our tests the cohesive energies of 22 transition metals missed by 0.4 eV per atom on average, and a compound carries its elements' errors in proportion.", "A label such as Co1 counts that element's sites, in the structure's order.", "The formation energy is relative to ferromagnetic fcc Co (lower in r²SCAN+rVV10 than its usual form), bcc Ta and trigonal Se.", "r²SCAN's large moments can open a gap in a chalcogenide or pnictide of Fe, Co or Ni that is really a metal, as FeSe is, though a real gap may also be over twice as wide.", "r²SCAN+rVV10 can choose the wrong magnetic order, or give one to a crystal that really has none."], "caution": "Some of these results are doubtful; see the notes after them.", "values": {"formation_energy_eV_per_atom": -0.736, "energy_above_hull_meV_per_atom": 0, "cohesive_energy_eV_per_atom": 4.99, "band_gap_eV": 0.14, "gap_is_direct": false, "least_direct_gap_eV": 0.23, "density_g_per_cm3": 7.64, "volume_Å3_per_atom": 21.14, "magnetic_order": "ferromagnetic", "kind_of_order_is_decided_in_this_method": false, "net_moment_μB_per_formula_unit": 1.0, "formation_energy_with_spin_orbit_eV_per_atom": -0.734, "band_gap_with_spin_orbit_eV": 0.13, "dimensions_of_bonding": 2, "is_polar": false, "nearest_neighbours_Å": {"Co–Se": 2.33, "Ta–Se": 2.5}, "neighbours": {"Co1": "4 Se (2 at 2.33 and 2 at 2.34 Å) and 2 Ta at 3.06 Å [CoSe₄ square]", "Co2": "5 Se (2 at 2.37, 1 at 2.38 and 2 at 2.41 Å) and 4 Ta at 2.85 to 3.01 Å [distorted CoSe₅ square pyramid]", "Ta1": "6 Se at 2.50 to 2.71 Å and 2 Co at 2.85 and 2.87 Å [TaSe₆ octahedron, angles 82 to 105°]", "Ta2": "6 Se at 2.50 to 2.61 Å, 4 Co at 2.97 to 3.36 Å and 2 Ta at 3.41 Å [TaSe₆ trigonal prism]", "Se1, Se4 and Se6": "1 Co at 2.33 to 2.37 Å and 2 Ta at 2.50 to 2.60 Å", "Se2": "3 Ta (1 at 2.56, 1 at 2.64 and 1 at 2.71 Å)", "Se3": "2 Co at 2.37 and 2.38 Å and 1 Ta at 2.50 Å", "Se5": "2 Co at 2.41 Å and 2 Ta at 2.52 and 2.61 Å"}, "shortest_distances_of_other_pairs_Å": {"Co–Co": 3.41}, "lowest_mixture_of_other_formulas": [{"formula": "CoTa2Se5", "space_group": "Cmcm", "share_of_atoms": 0.674, "formation_energy_eV_per_atom": -0.792, "structure_is_by_analogy": true}, {"formula": "CoTaSe4", "space_group": "Pmn2_1", "share_of_atoms": 0.253, "formation_energy_eV_per_atom": -0.67, "structure_is_by_analogy": true}, {"formula": "Co3Se4", "space_group": "Fd-3m", "share_of_atoms": 0.074, "formation_energy_eV_per_atom": -0.346, "structure_is_from": "the Materials Project"}], "energy_above_that_mixture_meV_per_atom": -8}, "structure": {"cell": {"a": 3.409, "b": 6.787, "c": 17.963, "alpha": 89.08, "beta": 86.34, "gamma": 75.53}, "sites": [["Co", "1a", 0, 0, 0], ["Co", "2i", 0.2552, 0.8253, 0.7192], ["Ta", "2i", 0.2537, 0.0819, 0.4045], ["Ta", "2i", 0.3216, 0.0923, 0.1472], ["Se", "2i", 0.0234, 0.1874, 0.8906], ["Se", "2i", 0.1454, 0.1899, 0.5501], ["Se", "2i", 0.1516, 0.3911, 0.2336], ["Se", "2i", 0.2516, 0.7002, 0.9311], ["Se", "2i", 0.3751, 0.9158, 0.2777], ["Se", "2i", 0.397, 0.6355, 0.6071]], "relaxed_in": "r²SCAN+rVV10", "before_relaxation": {"source": "a calculated one from the Open Quantum Materials Database", "space_group": "C2/m", "cell": {"a": 13.705, "b": 3.418, "c": 19.166, "beta": 110.83}, "sites": [["Co", "2a", 0, 0, 0], ["Co", "4i", 0.0529, 0, 0.282], ["Ta", "4i", 0.3406, 0, 0.5942], ["Ta", "4i", 0.4746, 0, 0.8549], ["Se", "4i", 0.0163, 0, 0.3948], ["Se", "4i", 0.1141, 0, 0.9331], ["Se", "4i", 0.1452, 0, 0.1105], ["Se", "4i", 0.3151, 0, 0.4476], ["Se", "4i", 0.3246, 0, 0.723], ["Se", "4i", 0.4253, 0, 0.2334]]}}, "notes_on_the_results": {"notes": ["DFT reaches this structure both by itself and after a learned potential has taken the relaxation's first steps. No distortion of lower symmetry was looked for, except any that an order of spins or orbitals brings, so the crystal may be unstable against one.", "The crystal's relaxation began in space group C2/m with 19 atoms in the primitive cell, and didn't keep that symmetry.", "Through its 4 Se, Co1 shares edges with 4 Ta. Through its 5 Se, Co2 shares edges with 2 Co and 4 Ta. Through its 6 Se, Ta1 shares edges with 2 Co and 4 Ta, and a corner with 1 Ta (Ta–Se–Ta 128°). Through its 6 Se, Ta2 shares edges with 4 Co and 2 Ta, and a corner with 1 Ta (Ta–Se–Ta 128°).", "The strongest bonds, judged by their lengths, form layers, and the shortest contact between those is Se–Se at 3.53 Å.", "Another structure of this formula, one from OQMD in space group C2/m, lies 2 meV per atom above the crystal, which counts as a tie, and has nearly the same volume.", "The magnetic order is undecided, since an order that lay near or below parallel spins in rougher runs has no final run on this structure.", "The band gap runs from the top of the valence bands at the zone-boundary point k = (0, 0.5, 0.5) in the minority spin to the bottom of the conduction bands at a point near k = (0.03, 0.02, −0.17) in the other. The least direct gap within one spin lies at a point near k = (0.03, 0.01, −0.12). Here k is in the reciprocal axes of the conventional cell.", "Spin–orbit coupling changes the gap by at most a third, and on average narrows the direct gaps by under a third of the least one, so the bands are taken not to be inverted by it. Its band edges weren't searched for again with spin–orbit coupling, so its gap with that may be too wide."]}, "run_times": {"relaxation_and_ground_state": ["The learned potential PET-OMat, first guess at the structure, which DFT may not use (19 atoms): 16 s on 4 vCPUs (AMD EPYC).", "r²SCAN+rVV10 single point, 3 runs (19 atoms, spin-polarised): from 53 s to 65 s (both of those: 40 k-points) on 4 vCPUs (AMD EPYC), summing to 2.9 min.", "r²SCAN+rVV10 single point, 23 runs: from 11 s (19 atoms, 108 k-points, light settings) to 8.1 min (38 atoms, 48 k-points, spin-polarised, light settings) on 16 vCPUs, summing to 36 min.", "r²SCAN+rVV10 relaxation, 2 runs (19 atoms, spin-polarised): 7 s (108 k-points, 8 steps) and 9 s (96 k-points, 10 steps) on one H100 GPU.", "r²SCAN+rVV10 relaxation, 9 runs (spin-polarised): from 24 s (19 atoms, 45 k-points, 7 steps) to 31 min (76 atoms, 80 k-points, 7 steps) on 16 vCPUs, summing to 71 min.", "r²SCAN+rVV10 single point with band energies, 5 runs (19 atoms, spin-polarised): from 35 s (32 k-points, bands at 20 k-points) to 3.0 min (110 k-points, bands at 179 k-points) on 16 vCPUs, summing to 6.6 min.", "r²SCAN+rVV10+SOC single point with band energies (19 atoms, 32 k-points, bands at 20 k-points): 49 s on 16 vCPUs (AMD EPYC).", "Together these used 31 vCPU-hours and 16 s of an H100."]}}